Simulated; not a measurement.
{"material": "TiAl₂ on CdS(0001)", "family": "metallic compounds on III–V and II–VI semiconductors", "design": {"semiconductor": "CdS", "face": "(0001)", "contact": "TiAl2"}, "name": "TiAl₂ on CdS(0001)", "semiconductor": "CdS", "semiconductor_face": "(0001)", "contact": "TiAl2", "contact_structure": "relaxed from COD 1528043", "contact_space_group": "Cmmm", "spin": "none, so any magnetic order is left out", "terminating_element": null, "segregated_element": null, "method": "Periodic cells of alternating semiconductor and contact, each with two interfaces and its own orientation of the contact, which takes the strain. The learned potential PET-MAD chose each cell's endings and arrangement. Our DFT code then relaxed all but the semiconductor's middle in r²SCAN (PAW, 480 eV). A barrier joins r²SCAN's Fermi level to the bulk's HSE06 band edges through the electrostatic potential in that middle, with spin–orbit coupling in the valence edge. It is the named face's, and the interface energy is the mean of that face's and the opposite one's. The interface energy is against the bulk semiconductor and the strained contact, whose strain energy is the learned potential's, at the chemical potentials given, which are in the middle of any range that is left free, and against the pure element for any added atoms. That with no reservoir has each cell at the potentials that favour it least, of those that the two crystals allow. A relaxation has settled once its forces are under 0.12 eV/Å and the next step promises under 0.03 eV, or once they are under 0.35 eV/Å and two steps have gained under 0.03 eV.", "check_against_measurements": {"summary": "This method failed its comparison with measurements on such contacts. Against 47 published barriers of cleanly laid contacts on III–V crystals, nearly all pure metals and two on an antimony-covered face, it was 0.30 eV off (root mean square), and 0.19 eV too low on average. The difference between two contacts on one crystal was 0.22 eV off, which is worse than the 0.17 eV of predicting none, though the difference between two semiconductors under one metal did beat that. These compounds, the ordered alloys and interface energies are unchecked. So these values are this method's, and aren't known to be a real contact's.", "properties": {}}, "notes": ["with one cell, the barrier is that of the arrangement found, and another search could give a different one", "on this polar face the barrier is rough, as the potential's slope in the semiconductor's middle is followed in a straight line to the face", "every interface is clean and at 0 K; the search lets the outer 3 to 4 Å of each crystal mix, which for a reactive metal can take up most or all of the contact, as that may be only 11 Å thick", "the search is short and can miss the lowest arrangement, and the barriers have no image lowering or band bending", "the k-mesh is shifted to leave out the zone's centre, so states at a band's very edge aren't sampled; a negative barrier means that the Fermi level lies in the band, and its size is rough", "VASP supplied the band edges' small steps from the k-mesh to the true extrema, and the spin–orbit shift", "the search could add or remove outer atoms, so the element that meets the contact needn't be the one that usually ends this face", "the comparison with measurements above has no II–VI crystal; in a separate one, electron barriers on ZnS, ZnTe and CdTe were nearly 0.4 eV too low"], "caution": "Some of these results are doubtful; see the notes after them.", "electron_barrier_eV": -0.42, "hole_barrier_eV": 2.58, "hse06_band_gap_eV": 2.16, "interface_energy_J_per_m2": 0.11, "interface_energy_with_no_reservoir_J_per_m2": 1.19, "values_are": "means over the cells", "cells_without_a_result": 0, "barrier_standard_error_eV": 0.14, "barrier_standard_error_is": "from the 0.14 eV by which such a contact's cells usually scatter", "chemical_potentials_against_the_elements_eV": {"Cd": -0.81, "S": -0.81, "Ti": -0.71, "Al": -0.36}, "cells": [{"contact_face": "(001)", "contact_strains_percent": [-0.1, -4.3], "area_angstrom2": 90.4, "formula": "Al52Cd41S49Ti34", "electron_barrier_eV": -0.42, "hole_barrier_eV": 2.58, "interface_energy_J_per_m2": 0.11, "rough_electron_barrier_at_the_opposite_face_eV": 0.11, "depth_of_the_deepest_atom_whose_bonding_differs_from_the_bulks_angstrom": 4.1, "k_mesh": [4, 4, 1], "largest_force_eV_per_angstrom": 0.087, "relaxation_settled": true, "thickest_mixed_layer_angstrom": 0.8, "contact_atoms": 86, "contact_atoms_over_3.6_angstrom_from_the_semiconductors": 59, "structure_from_the_learned_potential": {"lattice_angstrom": [[-8.341, 0.0, 0.0], [2.085, -10.835, 0.0], [1.819, 5.195, 38.878]], "species": ["Al", "Al", "Al", "Al", "Al", "Al", "Al", "Al", "Al", "Al", "Al", "Al", "Al", "Ti", "Al", "Ti", "Al", "Al", "Ti", "Ti", "Ti", "Ti", "Ti", "Ti", "S", "S", "S", "S", "S", "S", "Ti", "Cd", "Cd", "Cd", "Cd", "Cd", "S", "S", "S", "S", "S", "S", "Cd", "Cd", "Cd", "Cd", "Cd", "Cd", "S", "S", "S", "S", "S", "S", "Cd", "Cd", "Cd", "Cd", "Cd", "Cd", "S", "S", "S", "S", "S", "S", "Cd", "Cd", "Cd", "Cd", "Cd", "Cd", "S", "S", "S", "S", "S", "S", "Cd", "Cd", "Cd", "Cd", "Cd", "Cd", "S", "S", "S", "S", "S", "S", "Cd", "Cd", "Cd", "Cd", "Cd", "Cd", "S", "S", "S", "S", "S", "S", "Cd", "Cd", "Cd", "Cd", "Cd", "Cd", "Ti", "S", "S", "S", "S", "S", "S", "S", "Ti", "Ti", "Al", "Ti", "Al", "Al", "Ti", "Al", "Ti", "Ti", "Ti", "Ti", "Al", "Al", "Al", "Al", "Al", "Al", "Al", "Al", "Al", "Al", "Al", "Al", "Ti", "Ti", "Ti", "Ti", "Ti", "Ti", "Ti", "Ti", "Al", "Al", "Al", "Al", "Al", "Al", "Al", "Al", "Al", "Al", "Al", "Al", "Al", "Al", "Al", "Al", "Ti", "Ti", "Ti", "Ti", "Ti", "Ti", "Ti", "Ti", "Al", "Al", "Al", "Al"], "cartesian_positions_angstrom": [[-4.08, -3.407, -15.768], [-4.195, -6.039, -15.738], [-6.668, -0.7, -15.732], [-7.066, -6.068, -15.733], [-1.247, -3.334, -15.736], [-4.396, -8.784, -15.716], [-1.561, -8.731, -15.718], [-3.804, -0.657, -15.72], [-1.517, -6.102, -15.717], [-6.799, -3.311, -15.72], [-0.986, -0.61, -15.668], [1.098, -8.811, -15.66], [-3.007, -10.187, -13.812], [-5.66, -4.802, -13.778], [-5.804, -7.39, -13.761], [-2.714, -4.606, -13.756], [0.013, -4.644, -13.735], [-2.482, -1.977, -13.714], [-5.173, -2.048, -13.731], [-3.1, -7.499, -13.662], [-0.257, -10.218, -13.636], [-5.697, -10.017, -13.625], [0.204, -2.088, -13.606], [-0.218, -7.271, -13.572], [-1.681, -8.926, -12.207], [-6.476, -0.747, -12.13], [-4.308, -3.778, -12.022], [-1.973, -6.043, -11.97], [-4.746, -8.45, -11.933], [-6.852, -6.049, -11.87], [-4.378, -6.223, -11.405], [-1.482, -3.332, -11.326], [-0.837, -0.518, -11.322], [-3.788, -0.718, -11.253], [-6.994, -3.344, -11.227], [0.775, -8.594, -11.068], [-4.143, -7.041, -9.029], [0.046, -7.371, -8.925], [2.068, -10.803, -8.907], [-4.19, -0.049, -8.864], [-2.011, -3.586, -8.857], [-6.306, -3.591, -8.844], [-2.112, -8.412, -8.091], [0.013, -4.945, -8.044], [-4.141, -4.704, -8.028], [-6.315, -1.188, -8.028], [-6.124, -8.359, -8.009], [-2.063, -1.173, -7.986], [-6.256, -8.427, -5.5], [0.0, -4.816, -5.5], [-2.085, -8.427, -5.5], [-4.17, -4.816, -5.5], [-6.256, -1.204, -5.5], [-2.085, -1.204, -5.5], [-4.17, -7.223, -4.666], [-6.256, -3.612, -4.666], [0.0, -7.223, -4.666], [-2.085, -3.612, -4.666], [-2.085, -10.835, -4.666], [0.0, 0.0, -4.666], [-4.17, -7.223, -2.112], [-6.256, -3.612, -2.112], [0.0, -7.223, -2.112], [-2.085, -3.612, -2.112], [-2.085, -10.835, -2.112], [0.0, 0.0, -2.112], [-6.256, -8.427, -1.277], [0.0, -4.816, -1.277], [-2.085, -8.427, -1.277], [-4.17, -4.816, -1.277], [-6.256, -1.204, -1.277], [-2.085, -1.204, -1.277], [-6.256, -8.427, 1.277], [0.0, -4.816, 1.277], [-2.085, -8.427, 1.277], [-4.17, -4.816, 1.277], [-6.256, -1.204, 1.277], [-2.085, -1.204, 1.277], [-4.17, -7.223, 2.112], [-6.256, -3.612, 2.112], [0.0, -7.223, 2.112], [-2.085, -3.612, 2.112], [-2.085, -10.835, 2.112], [0.0, 0.0, 2.112], [-4.17, -7.223, 4.666], [-6.256, -3.612, 4.666], [0.0, -7.223, 4.666], [-2.085, -3.612, 4.666], [-2.085, -10.835, 4.666], [0.0, 0.0, 4.666], [-6.256, -8.427, 5.5], [0.0, -4.816, 5.5], [-2.085, -8.427, 5.5], [-4.17, -4.816, 5.5], [-6.256, -1.204, 5.5], [-2.085, -1.204, 5.5], [-6.334, -1.297, 8.013], [-4.166, -4.84, 8.019], [0.064, -4.855, 8.038], [-2.043, -8.397, 8.07], [-6.189, -8.419, 8.172], [-2.164, -1.194, 8.268], [-2.299, -10.755, 8.759], [-2.034, -3.771, 8.756], [-6.217, -10.832, 8.818], [-6.229, -3.67, 8.922], [-4.103, -7.191, 8.955], [0.038, -7.259, 9.016], [-2.334, -0.984, 10.923], [-4.784, -0.838, 11.224], [-2.456, -3.444, 11.305], [-3.293, -6.746, 11.358], [-0.298, -9.434, 11.353], [0.072, -1.098, 11.363], [-5.792, -3.953, 11.404], [0.03, -6.216, 11.407], [-6.535, -2.139, 12.916], [-3.998, -4.855, 12.915], [1.335, -7.632, 12.938], [-1.421, -7.615, 12.939], [-1.256, -4.898, 12.991], [-4.329, -10.285, 13.023], [1.321, -10.262, 13.062], [-3.83, -2.206, 13.109], [-6.942, -5.028, 13.106], [-4.385, -7.73, 13.134], [-1.664, -10.45, 13.127], [-1.178, -2.252, 13.126], [-2.815, -6.328, 15.033], [-0.003, -6.321, 15.051], [-5.417, -3.614, 15.054], [0.243, -3.538, 15.045], [-0.192, -9.031, 15.066], [-5.197, -0.878, 15.072], [-2.597, -3.603, 15.067], [-2.881, -8.96, 15.07], [-7.975, -0.91, 15.081], [-5.497, -6.245, 15.077], [-5.714, -9.012, 15.11], [-2.336, -0.823, 15.118], [-4.316, -7.705, 17.083], [-1.706, -10.422, 17.092], [-6.929, -4.997, 17.064], [-1.176, -2.307, 17.072], [1.244, -10.284, 17.106], [-6.568, -2.16, 17.109], [-1.372, -7.578, 17.096], [-3.971, -4.867, 17.09], [-4.4, -10.355, 17.108], [-3.88, -2.232, 17.096], [1.32, -7.641, 17.098], [-1.281, -4.946, 17.085], [-5.701, -8.993, 19.11], [-5.181, -0.873, 19.119], [0.035, -6.285, 19.11], [-2.573, -3.584, 19.113], [-2.364, -0.841, 19.111], [0.246, -3.548, 19.112], [-2.882, -8.961, 19.114], [-5.487, -6.248, 19.106], [-2.787, -6.322, 19.114], [-0.186, -9.032, 19.113], [-5.396, -3.617, 19.117], [-8.008, -0.909, 19.116], [-4.299, -7.698, 21.129], [-1.716, -10.424, 21.136], [-6.897, -5.006, 21.141], [-1.199, -2.298, 21.133], [1.24, -10.283, 21.128], [-6.587, -2.161, 21.139], [-1.343, -7.577, 21.134], [-3.96, -4.865, 21.143], [-4.412, -10.347, 21.124], [-3.896, -2.232, 21.141], [1.353, -7.64, 21.114], [-1.257, -4.938, 21.142]]}, "structure_relaxed_in_r2scan": {"lattice_angstrom": [[-8.341, 0.0, 0.0], [2.085, -10.835, 0.0], [1.812, 5.195, 38.901]], "species": ["Al", "Al", "Al", "Al", "Al", "Al", "Al", "Al", "Al", "Al", "Al", "Al", "Al", "Ti", "Al", "Ti", "Al", "Al", "Ti", "Ti", "Ti", "Ti", "Ti", "Ti", "S", "S", "S", "S", "S", "S", "Ti", "Cd", "Cd", "Cd", "Cd", "Cd", "S", "S", "S", "S", "S", "S", "Cd", "Cd", "Cd", "Cd", "Cd", "Cd", "S", "S", "S", "S", "S", "S", "Cd", "Cd", "Cd", "Cd", "Cd", "Cd", "S", "S", "S", "S", "S", "S", "Cd", "Cd", "Cd", "Cd", "Cd", "Cd", "S", "S", "S", "S", "S", "S", "Cd", "Cd", "Cd", "Cd", "Cd", "Cd", "S", "S", "S", "S", "S", "S", "Cd", "Cd", "Cd", "Cd", "Cd", "Cd", "S", "S", "S", "S", "S", "S", "Cd", "Cd", "Cd", "Cd", "Cd", "Cd", "Ti", "S", "S", "S", "S", "S", "S", "S", "Ti", "Ti", "Al", "Ti", "Al", "Al", "Ti", "Al", "Ti", "Ti", "Ti", "Ti", "Al", "Al", "Al", "Al", "Al", "Al", "Al", "Al", "Al", "Al", "Al", "Al", "Ti", "Ti", "Ti", "Ti", "Ti", "Ti", "Ti", "Ti", "Al", "Al", "Al", "Al", "Al", "Al", "Al", "Al", "Al", "Al", "Al", "Al", "Al", "Al", "Al", "Al", "Ti", "Ti", "Ti", "Ti", "Ti", "Ti", "Ti", "Ti", "Al", "Al", "Al", "Al"], "cartesian_positions_angstrom": [[-4.097, -3.408, -15.783], [-4.199, -6.032, -15.757], [-6.668, -0.7, -15.755], [-7.064, -6.062, -15.741], [-1.256, -3.34, -15.753], [-4.39, -8.773, -15.747], [-1.553, -8.732, -15.726], [-3.807, -0.662, -15.733], [-1.527, -6.121, -15.736], [-6.795, -3.309, -15.724], [-0.983, -0.612, -15.692], [1.097, -8.824, -15.668], [-2.991, -10.173, -13.81], [-5.662, -4.818, -13.789], [-5.792, -7.398, -13.766], [-2.744, -4.62, -13.758], [0.013, -4.637, -13.778], [-2.492, -1.991, -13.746], [-5.187, -2.029, -13.724], [-3.116, -7.509, -13.688], [-0.244, -10.228, -13.649], [-5.668, -10.023, -13.658], [0.178, -2.072, -13.625], [-0.201, -7.267, -13.575], [-1.644, -8.889, -12.245], [-6.514, -0.735, -12.143], [-4.329, -3.759, -11.997], [-1.989, -6.04, -11.979], [-4.69, -8.464, -11.96], [-6.831, -6.09, -11.86], [-4.397, -6.193, -11.443], [-1.472, -3.331, -11.369], [-0.83, -0.535, -11.33], [-3.756, -0.729, -11.297], [-7.007, -3.36, -11.286], [0.814, -8.625, -11.091], [-4.148, -7.036, -9.01], [0.047, -7.361, -8.906], [2.072, -10.783, -8.865], [-4.198, -0.051, -8.862], [-2.024, -3.585, -8.86], [-6.314, -3.599, -8.844], [-2.119, -8.416, -8.128], [-0.001, -4.933, -8.066], [-4.15, -4.697, -8.041], [-6.316, -1.194, -8.049], [-6.129, -8.352, -8.022], [-2.065, -1.169, -8.008], [-6.256, -8.427, -5.5], [0.0, -4.816, -5.5], [-2.085, -8.427, -5.5], [-4.17, -4.816, -5.5], [-6.256, -1.204, -5.5], [-2.085, -1.204, -5.5], [-4.17, -7.223, -4.666], [-6.256, -3.612, -4.666], [0.0, -7.223, -4.666], [-2.085, -3.612, -4.666], [-2.085, -10.835, -4.666], [0.0, 0.0, -4.666], [-4.17, -7.223, -2.112], [-6.256, -3.612, -2.112], [0.0, -7.223, -2.112], [-2.085, -3.612, -2.112], [-2.085, -10.835, -2.112], [0.0, 0.0, -2.112], [-6.256, -8.427, -1.277], [0.0, -4.816, -1.277], [-2.085, -8.427, -1.277], [-4.17, -4.816, -1.277], [-6.256, -1.204, -1.277], [-2.085, -1.204, -1.277], [-6.256, -8.427, 1.277], [0.0, -4.816, 1.277], [-2.085, -8.427, 1.277], [-4.17, -4.816, 1.277], [-6.256, -1.204, 1.277], [-2.085, -1.204, 1.277], [-4.17, -7.223, 2.112], [-6.256, -3.612, 2.112], [0.0, -7.223, 2.112], [-2.085, -3.612, 2.112], [-2.085, -10.835, 2.112], [0.0, 0.0, 2.112], [-4.17, -7.223, 4.666], [-6.256, -3.612, 4.666], [0.0, -7.223, 4.666], [-2.085, -3.612, 4.666], [-2.085, -10.835, 4.666], [0.0, 0.0, 4.666], [-6.256, -8.427, 5.5], [0.0, -4.816, 5.5], [-2.085, -8.427, 5.5], [-4.17, -4.816, 5.5], [-6.256, -1.204, 5.5], [-2.085, -1.204, 5.5], [-6.312, -1.285, 8.006], [-4.159, -4.856, 8.005], [0.062, -4.866, 8.016], [-2.046, -8.389, 8.052], [-6.19, -8.428, 8.146], [-2.142, -1.196, 8.207], [-2.264, -10.75, 8.808], [-2.034, -3.757, 8.778], [-6.206, -10.834, 8.872], [-6.224, -3.674, 8.911], [-4.118, -7.207, 9.008], [0.04, -7.272, 9.041], [-2.344, -0.979, 10.929], [-4.778, -0.879, 11.251], [-2.445, -3.446, 11.299], [-3.281, -6.756, 11.374], [-0.332, -9.422, 11.336], [0.081, -1.097, 11.348], [-5.787, -3.97, 11.384], [0.009, -6.172, 11.395], [-6.501, -2.145, 12.886], [-3.994, -4.852, 12.896], [1.34, -7.647, 12.982], [-1.423, -7.613, 12.919], [-1.258, -4.891, 12.997], [-4.345, -10.27, 13.046], [1.294, -10.26, 13.042], [-3.824, -2.213, 13.125], [-6.931, -5.047, 13.089], [-4.393, -7.722, 13.167], [-1.671, -10.452, 13.127], [-1.186, -2.237, 13.127], [-2.824, -6.334, 15.039], [-0.009, -6.319, 15.046], [-5.421, -3.628, 15.036], [0.253, -3.528, 15.024], [-0.2, -9.029, 15.056], [-5.201, -0.874, 15.073], [-2.583, -3.604, 15.071], [-2.883, -8.958, 15.059], [-7.979, -0.909, 15.068], [-5.504, -6.247, 15.076], [-5.726, -9.016, 15.099], [-2.332, -0.812, 15.12], [-4.318, -7.7, 17.083], [-1.713, -10.417, 17.089], [-6.933, -4.992, 17.054], [-1.174, -2.304, 17.078], [1.241, -10.288, 17.116], [-6.56, -2.162, 17.106], [-1.365, -7.582, 17.097], [-3.971, -4.859, 17.092], [-4.403, -10.351, 17.094], [-3.873, -2.223, 17.087], [1.321, -7.639, 17.087], [-1.281, -4.944, 17.081], [-5.705, -8.994, 19.113], [-5.183, -0.87, 19.118], [0.035, -6.285, 19.11], [-2.572, -3.582, 19.112], [-2.357, -0.83, 19.111], [0.261, -3.542, 19.115], [-2.877, -8.947, 19.112], [-5.485, -6.238, 19.106], [-2.797, -6.329, 19.111], [-0.2, -9.039, 19.118], [-5.406, -3.626, 19.118], [-8.013, -0.926, 19.116], [-4.314, -7.697, 21.128], [-1.725, -10.419, 21.14], [-6.896, -5.01, 21.149], [-1.201, -2.293, 21.135], [1.236, -10.291, 21.123], [-6.578, -2.17, 21.148], [-1.349, -7.573, 21.132], [-3.963, -4.864, 21.144], [-4.415, -10.349, 21.138], [-3.891, -2.224, 21.146], [1.345, -7.642, 21.125], [-1.256, -4.934, 21.147]]}}], "notes_on_the_results": {"notes": ["in cell 1 the two interfaces together are rich in the semiconductor's anions, as the search could choose among a face's endings and add atoms; a real contact with fewer to draw on could have another barrier", "at electron barriers under 0.18 eV the Fermi level is inside r²SCAN's own conduction band, whose electrons may hold the barrier up", "the search could add or remove atoms at the chemical potentials given, as if from a reservoir, and the interface energy includes what that gained; had the two crystals been their only source, with pure elements left over, the same cells would give 1.19 J/m², or less if those elements reacted in turn", "the calculated gap is 0.2 to 0.4 eV narrower than the measured one"]}, "run_times": ["structure search with the learned potential PET-MAD, 2 runs (176 to 197 atoms): 1,155 to 1,380 s each on 16 vCPUs (AMD EPYC).", "r²SCAN relaxation in our DFT code (176 atoms): 367 s on 16 vCPUs (AMD EPYC).", "r²SCAN single point in our DFT code (176 atoms): 2,882 s on 16 vCPUs (AMD EPYC)."]}